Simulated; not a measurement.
{"formula": "SrGe(AsO4)2", "space_group": "C2/m", "property": "lattice thermal conductivity", "of": {"temperature_K": 300}, "method": {"name": "harmonic phonons by finite displacements in r²SCAN", "program": "Our DFT code for the forces and phonopy 4.13 for the interpolation, with our own scripts for the force constants and sums", "known_error": "In our tests of r²SCAN, 11 of 136 crystals with a measured structure had an imaginary mode, and in 7 crystals whose lowest mode was at 20i to 73i cm⁻¹, VASP's lay within 9 cm⁻¹ of it."}, "notes": ["Wavevectors q are in the reciprocal axes of the conventional cell.", "The remaining notes are on the crystal's structure and ground state.", "The gap in r²SCAN is typically 20 to 30% too narrow, by our tests."], "caution": "Some of these results are doubtful; see the notes after them.", "values": {"conductivity_W_per_m_K": null}, "structure": {"cell": {"a": 7.983, "b": 5.335, "c": 7.415, "beta": 93.96}, "sites": [["Sr", "2a", 0, 0, 0], ["Ge", "2c", 0, 0, 0.5], ["As", "4i", 0.3691, 0, 0.7053], ["O", "4i", 0.2308, 0, 0.5237], ["O", "4i", 0.3062, 0, 0.913], ["O", "8j", 0.006, 0.2411, 0.3112]], "relaxed_in": "r²SCAN", "starting_structure": "a calculated one, made by putting other elements into a structure from the Materials Project or the Crystallography Open Database and relaxing it with the learned potential PET-OMat"}, "ground_state": {"method": "r²SCAN", "program": "our DFT code", "energy_above_hull_meV_per_atom": 28, "magnetic_order": "none"}, "notes_on_the_results": {"notes": ["No conductivity was calculated, since the Boltzmann equation needs every phonon to be real.", "There are imaginary modes at 2 of the 6 wavevectors that were calculated. The lowest calculated mode is 50i cm⁻¹ at q = (1, 0, 1/2). It has 69% of its kinetic energy on Sr and 29% on O, and moves the atoms mostly along b. Sr moves furthest. So the crystal would distort at 0 K, unless zero-point motion prevents it. Heat can make such a structure stable, which harmonic phonons can't show."]}, "run_times": {"this_property": ["Our DFT code, r²SCAN single point, 101 runs: from 9 s (12 atoms, 72 k-points) to 32 s (24 atoms, 36 k-points) on 4 vCPUs (AMD EPYC), summing to 34 min.", "Our DFT code, r²SCAN DFPT permittivity and Born charges with their ground state (12 atoms, 63 k-points, further k-points of its own for the field's response): 16 s on 16 vCPUs (AMD EPYC).", "phonopy, phonon spectrum and thermal properties from given force constants (12 atoms): 4 s on 4 vCPUs (AMD EPYC).", "phonopy, phonon density of states from given force constants (12 atoms): 2 s on 4 vCPUs (AMD EPYC).", "Together these used 2.3 vCPU-hours."]}}